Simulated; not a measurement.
{"formula": "CrSn2V3(PO4)6", "space_group": "P1", "property": "refractive index and optical absorption", "method": {"name": "r²SCAN+U by independent particles, moved to HSE06's gap, without excitons, local fields, phonons or spin–orbit coupling", "program": "dft", "known_error": "We have no test on magnets, and in our tests on 54 other crystals with direct gaps over 1.2 eV, it missed the refractive index measured below the gap by 3% on average."}, "notes": ["HSE06 can hold up moments and open a false gap in a compound that is really a metal, as many with one d electron or a mixed valence are.", "The onsets share the error of HSE06's gap. In our tests on 44 magnetic insulators of 3d metals, HSE06 missed the measured gap, mostly an edge of absorption, by 0.7 eV on average, and was usually too wide.", "Coordinates of k are in the reciprocal axes of the conventional cell.", "The remaining notes are on the crystal's structure and ground state.", "In our tests on oxides, the gap in r²SCAN with a U missed measured ones by 0.5 eV on average, and was about as often too wide as too narrow.", "r²SCAN+U can choose the wrong magnetic order, or give one to a crystal that really has none.", "With a U, an order of the d orbitals can distort a crystal far more than it really does."], "caution": "Some of these results are doubtful; see the notes after them.", "values": {"refractive_index_at_long_wavelengths": 2.02, "electronic_permittivity": 4.07, "refractive_index_at_589_nm": 1.98, "refractive_index_at_589_nm_by_polarisation": {"nearly perpendicular to the ab plane": 1.84, "at 6° from a": 1.92, "at 27° from b": 2.16}, "birefringence_at_long_wavelengths": 0.196, "birefringence_at_589_nm": 0.319, "abbe_number": null, "onset_of_direct_absorption_at_1_per_μm_eV": 1.49, "onset_above_band_gap_eV": 0.0, "onset_of_direct_absorption_at_10_per_μm_eV": 1.51, "direct_absorption_at_589_nm_per_μm": 0.81, "efficiency_of_an_ideal_solar_cell_0.5_μm_thick_by_direct_absorption_percent": 21.4}, "structure": {"cell": {"a": 8.318, "b": 8.329, "c": 8.984, "alpha": 62.65, "beta": 62.52, "gamma": 60.16}, "sites": [["Cr", "1a", 0, 0, 0], ["Sn", "1a", 0.3596, 0.3649, 0.9131], ["Sn", "1a", 0.8699, 0.8585, 0.4042], ["V", "1a", 0.1994, 0.202, 0.4017], ["V", "1a", 0.498, 0.4999, 0.5044], ["V", "1a", 0.7019, 0.6998, 0.9019], ["P", "1a", 0.0994, 0.8125, 0.7128], ["P", "1a", 0.3113, 0.5976, 0.2074], ["P", "1a", 0.3767, 0.1002, 0.7107], ["P", "1a", 0.5942, 0.8862, 0.2092], ["P", "1a", 0.8117, 0.3766, 0.7126], ["P", "1a", 0.8846, 0.3103, 0.2117], ["O", "1a", 0.0729, 0.2352, 0.2545], ["O", "1a", 0.1222, 0.82, 0.8686], ["O", "1a", 0.1447, 0.8007, 0.1802], ["O", "1a", 0.1475, 0.967, 0.5416], ["O", "1a", 0.1897, 0.1218, 0.8646], ["O", "1a", 0.2408, 0.4443, 0.239], ["O", "1a", 0.2573, 0.6121, 0.6857], ["O", "1a", 0.3366, 0.5644, 0.3806], ["O", "1a", 0.3386, 0.155, 0.5369], ["O", "1a", 0.443, 0.0783, 0.2418], ["O", "1a", 0.4432, 0.2594, 0.6844], ["O", "1a", 0.4927, 0.592, 0.0521], ["O", "1a", 0.5361, 0.904, 0.7365], ["O", "1a", 0.5597, 0.7201, 0.3813], ["O", "1a", 0.5873, 0.869, 0.0521], ["O", "1a", 0.6098, 0.4448, 0.6888], ["O", "1a", 0.7149, 0.3417, 0.3825], ["O", "1a", 0.7981, 0.8755, 0.1825], ["O", "1a", 0.8152, 0.5317, 0.7538], ["O", "1a", 0.8255, 0.1867, 0.8627], ["O", "1a", 0.8749, 0.4888, 0.0562], ["O", "1a", 0.8763, 0.1431, 0.185], ["O", "1a", 0.9003, 0.8174, 0.7473], ["O", "1a", 0.9645, 0.3566, 0.5356]], "relaxed_in": "r²SCAN+U (U = 1 eV on Cr and 1 eV on V)", "starting_structure": "a calculated one from the Materials Project"}, "ground_state": {"method": "r²SCAN+U", "program": "dft", "energy_above_hull_meV_per_atom": 54, "magnetic_order": "ferromagnetic", "kind_of_order_is_decided_in_this_method": false}, "notes_on_the_results": {"notes": ["Every transition is moved up by 1.11 eV, which makes the least direct gap 1.49 eV, as in HSE06. That is also its band gap.", "The transition across r²SCAN+U's least direct gap, at the zone-boundary point k = (0.5, 0.5, 0), is forbidden or nearly so: its Kane energy 2|p|²/m is under 0.01 eV. No transition at that point up to 3.0 eV higher has a mean Kane energy of 1 eV. But absorption is strong just above that gap, so the transition across the least direct gap doesn't describe the edge.", "Up to 8 eV, the mean ε₂, smoothed by 0.1 eV, has 5 peaks, of which the lowest in energy and the most prominent are 2.9 at 1.6 eV, 1.7 at 4.1 eV, 1.7 at 4.9 eV and 3.5 at 6.8 eV.", "Light of 589 nm lies above the direct gap, so the index there is the real part of a complex one, which we haven't tested and which can change fast with the wavelength. The mean index rises by 0.3668 from 656 to 486 nm, for an Abbe number of 2.7, which doesn't count, since the crystal absorbs at or near those wavelengths.", "Sunlight (AM1.5G) offers 29.3 mA/cm² above the band gap of 1.49 eV, of which a film 500 nm thick on a mirror, with no reflection at its front, absorbs 19.7. With only the radiative loss of a perfect absorber with that gap, a film's efficiency would be 21.4%. That is as uncertain as the absorption near the edge.", "The shift exceeds the gap that it corrects, so the strength of the absorption near the edge is uncertain. Where that absorption is strong, the index is uncertain too, even at long wavelengths. In a magnet one shift for all transitions is crude, and those within an ion's own shell, which colour many such crystals, are missing.", "The remaining notes are on the crystal's structure and ground state.", "The crystal's relaxation began in space group R3 with 36 atoms in the primitive cell, and didn't keep that symmetry.", "The magnetic order is undecided, since the lowest states are too close to rank with confidence."]}, "run_times": {"this_property": ["HSE06 single point with band energies (36 atoms, 3×3×3 k-mesh, bands at 11 k-points, spin-polarised): 3.6 min on 32 vCPUs (AMD EPYC).", "r²SCAN+U single point with independent-particle optics (36 atoms, 96 k-points, 252 bands, k·p interpolation between the k-points, spin-polarised): 6.1 min on 16 vCPUs (AMD EPYC).", "r²SCAN+U single point with independent-particle optics (36 atoms, 96 k-points, 1 k-point for the optics, 61 empty bands, spin-polarised): 7.1 min on 16 vCPUs (AMD EPYC).", "Together these used 5.4 vCPU-hours."]}}